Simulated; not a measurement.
{"formula": "ZnNi4O5", "space_group": "C2/m", "property": "surface energy and band edges", "of": {"face": "(0 1 0)", "termination": "ZnNi4O5, with ZnNi4O5 at 1.49 Å beneath it as cut"}, "method": {"name": "r²SCAN+U (U = 2.4 eV on Ni) on a slab, with HSE06 for the band edges that are marked so", "program": "dft", "known_error": "Magnets with a gap are untested, and on ten faces of other crystals ionisation energies were on average 0.8 eV too low in r²SCAN and 0.4 eV off in HSE06, and up to 1.7 and 1.1 too low. No slab in those tests had a U."}, "notes": ["The slab was started in the crystal's magnetic order, and no other was tried at the face.", "The band edges are the crystal's own, and leave out the face's states in the gap.", "The moments are sizes, for each element's outermost atoms, however deep those lie. Each is within a sphere whose radius is about 0.4 of its atom's shortest bond, so a change in that bond at the face changes the value by that alone.", "The cut breaks 25.7 Ni–O (2.09 to 2.10 Å) and 6.4 Zn–O (2.12 Å) bonds per nm², for the two new faces together.", "With a U, the d or f electrons at a face may have several states, and no other was sought.", "The slab is bare and stoichiometric. A learned potential (PET-OMat) chose its cut and starting positions, from which r²SCAN+U relaxed it, with its middle held. A reconstruction may have been missed.", "The remaining notes are on the crystal's structure and ground state.", "In our tests on oxides of divalent Mn or Ni, the gap in r²SCAN with a U was mostly too narrow, by up to 1.8 eV.", "r²SCAN+U can choose the wrong magnetic order, or give one to a crystal that really has none."], "structure": {"cell": {"a": 9.851, "b": 2.973, "c": 7.268, "beta": 119.47}, "sites": [["Zn", "2a", 0, 0, 0], ["Ni", "4i", 0.2002, 0, 0.799], ["Ni", "4i", 0.4003, 0, 0.5996], ["O", "2c", 0, 0, 0.5], ["O", "4i", 0.2009, 0, 0.3021], ["O", "4i", 0.3989, 0, 0.1023]], "relaxed_in": "r²SCAN+U (U = 2.4 eV on Ni)", "starting_structure": "a calculated one from the Materials Project", "slab": {"atoms": 220, "thickness_A": 16.4, "surface_cell": {"a": 9.85, "b": 12.94, "gamma": 102.0}}}, "values": {"surface_energy_J_per_m2": 2.14, "ionisation_energy_eV": 5.51, "electron_affinity_eV": 2.64, "ionisation_energy_hse06_eV": 5.98, "electron_affinity_hse06_eV": 2.08, "gap_at_face_eV": 1.4, "filled_surface_states_above_valence_top_eV": 0.47, "empty_surface_states_below_conduction_bottom_eV": 1.0, "tensile_surface_stress_averaged_over_directions_N_per_m": 2.3, "outer_atoms_move_out_from_slab_middle_A": {"O": -0.07, "Ni": -0.11, "Zn": -0.09}, "moment_within_spheres_of_topmost_atoms_μB": {"Ni": 1.6}, "their_moment_within_spheres_in_the_crystal_μB": {"Ni": 1.67}}, "ground_state": {"method": "r²SCAN+U", "program": "dft", "energy_above_hull_meV_per_atom": 25, "magnetic_order": "antiferromagnetic"}, "run_times": {"this_property": ["The learned potential PET-OMat, first guess at the structure, which DFT may not use (20 atoms): 9 s on 4 vCPUs (Intel Xeon).", "The learned potential PET-OMat, screening and relaxations of candidate slabs, 6 runs: from 8 s (at most 96 atoms) to 2.8 min (at most 96 atoms, 8 faces) on 16 vCPUs, summing to 6.2 min.", "r²SCAN+U relaxation in a fixed cell, 6 runs (spin-polarised, cell with vacuum, 4 steps): from 2.1 min (100 atoms, 6 k-points) to 4.3 min (220 atoms, 4 k-points) on 16 vCPUs, summing to 16 min.", "r²SCAN+U single point, 12 runs (spin-polarised): from 17 s (20 atoms, 84 k-points) to 3.6 min (220 atoms, 6 k-points, cell with vacuum) on 16 vCPUs, summing to 18 min.", "r²SCAN+U single point with band energies, 3 runs (spin-polarised, cell with vacuum): from 12 min (160 atoms, 7 k-points, bands at 19 k-points) to 25 min (220 atoms, 6 k-points, bands at 14 k-points) on 16 vCPUs (Intel Xeon), summing to 58 min.", "r²SCAN+U single point with band energies (20 atoms, 60 k-points, bands at 1 k-point, spin-polarised): 30 s on 4 vCPUs (Intel Xeon).", "HSE06 single point with band energies (20 atoms, 60 k-points, bands at 5 k-points, spin-polarised): 85 s on 16 vCPUs (Intel Xeon).", "HSE06 single point, 3 runs (spin-polarised, cell with vacuum): from 5.8 min (140 atoms, 2 k-points) to 29 min (100 atoms, 5 k-points) on 16 vCPUs, summing to 43 min.", "Together these used 38 vCPU-hours.", "These runs were for 3 cuts of its faces together."]}}